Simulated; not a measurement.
{"formula": "SrNi2Ge2", "space_group": "I4/mmm", "property": "phonon-limited electrical resistivity", "method": {"name": "Harmonic phonons and their coupling to the electrons by linear response in r²SCAN, without spin–orbit coupling, and then the Boltzmann equation, whose result our own script scales to the converged plasma energy", "program": "dft", "known_error": "In our tests it gave 0.35 to 1.6 times the measured resistivities of 37 compounds, and typically 0.85 times."}, "notes": ["The mesh of phonons stands for a supercell 12 Å wide. The electrons' smearing of 0.4 eV, with which the phonons were calculated, can hide a weak charge-density wave. For the sums over the Fermi surface, the phonons and their coupling were interpolated onto a much denser mesh.", "The resistivity that is given without an axis is the inverse of the conductivity's mean over directions, the mean free path is a mean too, and the plasma energy a root mean square.", "Spin fluctuations are left out, and if they are strong here they would add to the resistivity.", "In our tests on 20 superconductors, λ in r²SCAN was typically 1.5 times the value inferred from experiment."], "caution": "Some of these results are doubtful; see the notes after them.", "structure": {"cell": {"a": 4.15, "c": 10.359}, "sites": [["Sr", "2a", 0, 0, 0], ["Ni", "4d", 0, 0.5, 0.25], ["Ge", "4e", 0, 0, 0.357]], "relaxed_in": "r²SCAN", "starting_structure": "a calculated one from the Materials Project"}, "values": {"resistivity_300K_microohm_cm": 39, "resistivity_by_axis_300K_microohm_cm": {"a": 38, "c": 40}, "resistivity_rise_300K_percent_per_K": 0.34, "resistivity_77K_microohm_cm": 8.5, "resistivity_of_8nm_wire_along_best_of_three_axes_300K_microohm_cm": 50, "current_weighted_mean_free_path_300K_nm": 3.3, "drude_lifetime_300K_fs": 4.7, "electronic_thermal_conductivity_by_wiedemann_franz_300K_W_per_m_K": 19, "plasma_energy_eV": 5.2, "plasma_energy_by_axis_eV": {"a": 5.4, "c": 4.7}, "root_mean_square_fermi_speed_1e6_m_per_s": 0.54, "states_of_both_spins_at_fermi_level_per_eV_per_atom": 0.62, "electron_phonon_coupling_lambda": 0.82, "transport_electron_phonon_coupling": 0.96, "phonon_energy_below_which_half_of_the_transport_coupling_lies_meV": 6.6, "phonon_energy_below_which_half_of_the_resistivity_at_77K_lies_meV": 6.1}, "ground_state": {"method": "r²SCAN", "program": "dft", "energy_above_hull_meV_per_atom": 0, "magnetic_order": "none"}, "notes_on_the_results": {"notes": ["In μΩ cm, the resistivity is 1207 times the transport coupling, λ_tr, over the square of the plasma energy in eV, times 0.98 for how fully 300 K excites the phonons, and times 0.91 for the rest: the current favours the states that scatter least, and the bands change within kT of the Fermi level. The rise with temperature and the value at 77 K are by Ziman's formula, which at 77 K lay 10 to 80% above the full Boltzmann equation in our tests.", "The wire is a square one along a, the best of three directions at right angles, whose walls scatter every electron diffusely. Wires in other directions may differ: in our two tests on cubic metals, they gave up to 7% more in NiAl, and about twice as much in ReO₃.", "The mean free path isn't scaled to the converged plasma energy, and its convergence with the mesh for the Fermi surface wasn't checked. With an eighth of the points on the mesh for the Fermi surface, the resistivity comes out 2% lower, and changes by up to 3% along single directions, and the wire's differs by 2%. The full mesh's density of states is within 3% of the converged one. The phonons' own mesh wasn't refined. At q = (0.5, 0, 0.5) in the reciprocal axes of the cell that is given, where a distortion would double the primitive cell, the phonons are merely interpolated, so an instability there could be missed."]}, "run_times": {"this_property": ["r²SCAN single point, 2 runs (5 atoms): 5 s (128 k-points) and 21 s (972 k-points) on 4 vCPUs (Intel Xeon).", "r²SCAN relaxation (5 atoms, 512 k-points, 2 steps): 11 s on 4 vCPUs (Intel Xeon).", "r²SCAN DFPT electron–phonon coupling with its ground state, Boltzmann resistivity and Eliashberg equations (5 atoms, 432 k-points, 16-point q-mesh, 8,192-point fine k- and q-mesh): 71 min on 16 vCPUs (Intel Xeon).", "Together these used 19 vCPU-hours."]}}